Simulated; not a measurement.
{"formula": "La2PtGe", "space_group": "P2_1/m", "property": "orbital make-up of the electronic states", "method": {"name": "r²SCAN, with Löwdin's projections of the states", "program": "our DFT code", "known_error": "In our tests on 61 crystals, our DFT code and VASP agreed within 0.05 eV on a centre and 1 point on a share nine times in ten, but another choice of orbitals often changes a share by 10 to 60% of itself, and typically moves a centre by 0.1 eV, or by 0.3 for an early metal's d and 0.7 for a metal's p."}, "notes": ["Our DFT code projects the states on free atoms' orbitals, made orthogonal by Löwdin's method, and our own script averages over energy, so counts and shares are approximate.", "A shell's centre is the mean energy of the middle 80% of its filled states, over all its element's atoms, and its marks are the means around their 10% and 90% points. Its count includes its share of the bonds, so a formally empty shell has one too.", "Energies are from the Fermi level, and states are counted down to −12 eV, or −17 for La 5d, Ge 4s and Ge 4p. A shell may have gaps between its marks, so its centre is a mean and needn't be a level. Weight in a distant band can pull a mark far out, and the centre too.", "Densities of states are of both spins, and are converged to about 5%, except beside narrow peaks and in dips. Those at the Fermi level are averaged over about 0.1 eV, so beside a steep edge they take in its tail.", "The rest of the states lies in shells that aren't named, such as most elements' outer s, or in no orbital, as between the atoms. Most metals' empty p shells aren't projected on, so their neighbours' counts and shares take in part of that weight.", "The d shell of La is wide enough to take in part of the neighbours' states, so its weight in the filled states and at the Fermi level can be too high.", "The f shell of La is empty in the free atom, so its count is mixed in from other states, and its weight in the filled states and at the Fermi level depends much on the projection.", "These states are calculated without spin–orbit coupling, which would split Pt 5d."], "values": {"filled_shells": {"La 5d": {"electrons_per_atom": 2.0, "centre_eV": -2.31, "lower_mark_eV": -5.7, "upper_mark_eV": -0.5}, "La 4f": {"electrons_per_atom": 0.2, "centre_eV": -1.76, "lower_mark_eV": -3.9, "upper_mark_eV": -0.3}, "Pt 5d": {"electrons_per_atom": 8.9, "centre_eV": -3.37, "lower_mark_eV": -3.8, "upper_mark_eV": -2.5}, "Ge 4s": {"electrons_per_atom": 1.4, "centre_eV": -8.08, "lower_mark_eV": -8.5, "upper_mark_eV": -4.8}, "Ge 4p": {"electrons_per_atom": 3.0, "centre_eV": -1.78, "lower_mark_eV": -4.0, "upper_mark_eV": -0.5}}, "states_at_the_fermi_level_per_eV_per_atom": 0.31, "mean_states_per_eV_per_atom_in_ranges_from_the_fermi_level": {"−1.5 to 0 eV": 0.74, "−0.3 to 0 eV": 0.35, "0 to 0.3 eV": 0.46, "0 to 1.5 eV": 0.86}, "shares_at_the_fermi_level_percent": {"La 5d": 47, "Ge 4p": 24, "La 4f": 8, "Pt 5d": 7, "Ge 4s": 1, "the rest": 13}, "states_at_the_fermi_level_per_eV_per_atom_of_its_element": {"La 5d": 0.29, "La 4f": 0.05, "Pt 5d": 0.08, "Ge 4s": 0.015, "Ge 4p": 0.29}}, "structure": {"cell": {"a": 6.086, "b": 4.451, "c": 8.441, "beta": 110.53}, "sites": [["La", "2e", 0.2279, 0.25, 0.4435], ["La", "2e", 0.2274, 0.25, 0.9156], ["Pt", "2e", 0.6612, 0.25, 0.2928], ["Ge", "2e", 0.6677, 0.25, 0.7947]], "relaxed_in": "r²SCAN", "starting_structure": "a calculated one from the Alexandria database"}, "ground_state": {"method": "r²SCAN", "program": "our DFT code", "energy_above_hull_meV_per_atom": 36, "magnetic_order": "none"}, "notes_on_the_results": {"notes": ["Within 1.5 eV of the Fermi level the density of states, per eV and atom and averaged over about 0.1 eV, is highest (1.06) at +0.70 eV. Within 1.5 eV of the Fermi level it is lowest (0.30) at −0.05 eV."]}, "run_times": {"this_property": ["Our DFT code, r²SCAN single point with density of states (8 atoms, 240 k-points, 1,620-point k-mesh for the density of states): 50 s on 16 vCPUs (AMD EPYC)."]}}